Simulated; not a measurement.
{"formula": "Mg4CdSe5", "space_group": "P3m1", "property": "Pockels effect", "method": {"name": "r²SCAN perturbation theory for χ⁽²⁾, the Raman tensors and the Born charges, and r²SCAN+rVV10 finite displacements for the vibrations at Γ, in a clamped cell at 0 K and at low optical frequency", "program": "The DFT code for χ⁽²⁾, the Raman tensors and the refractive indices for the vibrations, the Born charges and the clamped permittivity for the crystal's structure, with our own scripts for combining those by Veithen, Gonze and Ghosez's formula", "known_error": "In our tests on ten bulk crystals with gaps over 1.5 eV in r²SCAN, a main entry was typically 16% from the measured one and 0.6 to 1.3 times it, but three or four times off against films of AlN and GaN, and other entries were rougher."}, "notes": ["r is in Voigt's notation, with x along a and z along c. Symmetry gives the entries that aren't listed, and all change sign in the inverted crystal.", "Each largest value is over all polarisations of the light and directions of the field. The field's sense, which isn't given, is the one that makes r positive, and its parts' signs follow that.", "A field E changes the refractive index n by −n³rE/2.", "The remaining notes are on the crystal's structure and ground state.", "The gap in r²SCAN+rVV10 is typically 20 to 30% too narrow, by our tests."], "values": {"largest_r_pm_per_V": 1.09, "largest_n3r_pm_per_V": 10.7, "largest_n3r_over_the_permittivity_along_the_field_pm_per_V": 1.51, "of_the_largest_r": {"light_polarised": "at θ = 69° from z and φ = 30° from x", "field": "at θ = 66° from z and φ = 30° from x", "electrons_part_pm_per_V": 0.88, "ions_part_pm_per_V": 0.21, "clamped_permittivity_along_the_field": 7.11, "vibrations_that_give_most": [{"frequency_cm-1": 175, "part_pm_per_V": 0.13, "kinetic_energy": "62% on Se and 38% on Cd"}, {"frequency_cm-1": 275, "part_pm_per_V": -0.11, "kinetic_energy": "76% on Mg and 24% on Se"}, {"frequency_cm-1": 42, "part_pm_per_V": 0.09, "kinetic_energy": "65% on Se, 18% on Cd and 17% on Mg"}]}, "r_pm_per_V": {"r22": 0.83, "r13": -0.47, "r51": -0.41, "r33": -0.28}, "electrons_parts_pm_per_V": {"r22": 0.52, "r13": -0.53, "r51": -0.52, "r33": 0.76}, "ions_parts_pm_per_V": {"r22": 0.31, "r13": 0.06, "r51": 0.12, "r33": -1.04}, "refractive_indices_for_light_polarised": {"across c": 2.141, "along c": 2.15}}, "structure": {"cell": {"a": 4.232, "c": 34.205}, "sites": [["Mg", "1a", 0, 0, 0], ["Mg", "1a", 0, 0, 0.1974], ["Mg", "1a", 0, 0, 0.395], ["Mg", "1a", 0, 0, 0.5926], ["Mg", "1a", 0, 0, 0.7964], ["Mg", "1b", "1/3", "2/3", 0.0986], ["Mg", "1b", "1/3", "2/3", 0.2962], ["Mg", "1b", "1/3", "2/3", 0.4938], ["Cd", "1b", "1/3", "2/3", 0.6932], ["Cd", "1b", "1/3", "2/3", 0.8968], ["Se", "1a", 0, 0, 0.1222], ["Se", "1a", 0, 0, 0.3198], ["Se", "1a", 0, 0, 0.5174], ["Se", "1a", 0, 0, 0.7212], ["Se", "1a", 0, 0, 0.9248], ["Se", "1b", "1/3", "2/3", 0.0234], ["Se", "1b", "1/3", "2/3", 0.221], ["Se", "1b", "1/3", "2/3", 0.4186], ["Se", "1b", "1/3", "2/3", 0.6158], ["Se", "1b", "1/3", "2/3", 0.8194]], "relaxed_in": "r²SCAN+rVV10", "starting_structure": "a calculated one from the Alexandria database"}, "ground_state": {"method": "r²SCAN+rVV10", "program": "dft", "energy_above_hull_meV_per_atom": 17, "magnetic_order": "none"}, "notes_on_the_results": {"notes": ["The electrons' response keeps r²SCAN's own gap, which is about 2.2 eV on its k-mesh, though a mesh can miss the band edges. The cell is clamped, as above its acoustic resonances, so the part that a piezoelectric strain adds is left out.", "The product n³r is largest for about the same light and field as r.", "The ratio of n³r to the clamped permittivity along the field is largest for about the same light and field as r.", "The structure was relaxed with older ones. The vibrations and the Born charges have the older ones too."]}, "run_times": {"this_property": ["r²SCAN+rVV10 finite-difference Γ-point phonons with their ground state (20 atoms, 49 k-points): 8.6 min on 16 vCPUs (AMD EPYC).", "r²SCAN DFPT permittivity and Born charges with their ground state (20 atoms, 49 k-points, further k-points of its own for the field's response): 2.6 min on 16 vCPUs (AMD EPYC).", "r²SCAN DFPT Raman tensors and χ⁽²⁾ with their ground state (20 atoms, 36 k-points, further k-points of its own for the field's response): 20 min on 16 vCPUs (Intel Xeon).", "Together these used 8.4 vCPU-hours."]}}